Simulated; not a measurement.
{"formula": "YCuSnTe3", "space_group": "Pnma", "property": "spin–orbit splittings at the band edges", "method": {"name": "r²SCAN with spin–orbit coupling", "program": "dft", "known_error": "In our tests on 11 semiconductors with no atom heavier than tellurium, r²SCAN's split-off energies were typically 5% under the measured ones (in Carrier and Wei, arXiv:cond-mat/0403409), while its gaps are usually too narrow, and its spin splittings have had only one test against measurement (Sakano et al., arXiv:1205.3005)."}, "notes": ["The bands, and so the gap, were made self-consistent with spin–orbit coupling, with no atom moved.", "The crystal has an inversion, which with time reversal keeps every level twofold, so no band's spins are split.", "Coordinates of k are in the reciprocal axes of the conventional cell.", "The remaining notes are on the crystal's structure and ground state.", "r²SCAN+rVV10 puts Cu's and Ag's filled d levels too high, so such a compound's gap is typically 0.6 to 1.1 eV too narrow, and can close.", "With spin–orbit coupling a gap in r²SCAN+rVV10 is usually too narrow, so it needn't be nearer the real one than the gap without."], "caution": "Some of these results are doubtful; see the notes after them.", "values": {"r²SCAN_gap_without_the_coupling_eV": 0.82, "r²SCAN_gap_with_the_coupling_eV": 0.66, "valence_top_at": "Γ", "conduction_bottom_at": "near k = (0, 0.5, 0.48)", "valence_spin_splitting_meV": 0, "valence_spin_splitting_coefficient_α_eV_Å": 0, "conduction_spin_splitting_meV": 0, "conduction_spin_splitting_coefficient_α_eV_Å": 0}, "structure": {"cell": {"a": 11.144, "b": 4.245, "c": 14.332}, "sites": [["Y", "4c", 0.0266, 0.25, 0.2397], ["Cu", "4c", 0.2395, 0.25, 0.7244], ["Sn", "4c", 0.292, 0.25, 0.0022], ["Te", "4c", 0.0469, 0.25, 0.6119], ["Te", "4c", 0.2695, 0.25, 0.336], ["Te", "4c", 0.4059, 0.25, 0.5992]], "relaxed_in": "r²SCAN+rVV10", "starting_structure": "a calculated one from the Open Quantum Materials Database"}, "ground_state": {"method": "r²SCAN+rVV10", "program": "dft", "energy_above_hull_meV_per_atom": 46, "magnetic_order": "none"}, "notes_on_the_results": {"notes": ["Without the coupling, the valence edge at Γ has three levels within 181 meV. With it, the second pair of levels there lies 161 meV lower than the first, and the third 277 meV lower. The closest fit to one threefold level has a split-off energy of 153 meV. That doesn't count as a value, since without the coupling another level lies only 15 meV beyond them, and may be among those pairs.", "Without the coupling, the conduction edge isn't a threefold level that lies clear of the other bands, so it gets no split-off energy.", "The remaining notes are on the crystal's structure and ground state.", "The ground state's band edges weren't searched for again with spin–orbit coupling, so its gap with that may be too wide."]}, "run_times": {"this_property": ["r²SCAN single point (24 atoms, 12 k-points): 25 s on 4 vCPUs (Intel Xeon).", "r²SCAN single point (24 atoms, 56 k-points): 9 s on 16 vCPUs (AMD EPYC).", "r²SCAN single point with band energies, 4 runs (24 atoms, 40 k-points): from 9 s (bands at 6 k-points) to 31 s (bands at 32 k-points) on 16 vCPUs, summing to 81 s.", "r²SCAN+SOC single point with band energies (24 atoms, 24 k-points, with a search for the band edges over many further k-points): 34 s on 16 vCPUs (AMD EPYC).", "Together these used 35 vCPU-minutes."]}}